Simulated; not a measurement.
{"formula": "FeZr6Cl14", "space_group": "Cmce", "property": "magnetic ground state among collinear orders", "method": {"name": "r²SCAN+rVV10", "program": "dft", "known_error": "On insulators without a U in our tests, it told rightly whether a magnet has a net moment or is an antiferromagnet in 124 of 135, missed measured ordered moments by 0.4 μB on average, and gave an order to 9 of 22 that really have none. Its competing phases and elements may have used any of our builds. Put on one zero, their energies agreed within 0.13 meV per atom in nine of ten, but about one magnetic run in fifty ended in another state."}, "notes": ["The gap of a halide in r²SCAN+rVV10 is typically 25 to 35% too narrow, by our tests."], "values": {"magnetic_order": "none", "kind_of_order_is_decided_in_this_method": true, "net_moment_μB_per_formula_unit": 0.0}, "structure": {"cell": {"a": 14.314, "b": 12.76, "c": 11.774}, "sites": [["Fe", "4a", 0, 0, 0], ["Zr", "8f", 0, 0.155, 0.1131], ["Zr", "16g", 0.1219, 0.0739, 0.8809], ["Cl", "8d", 0.2536, 0, 0], ["Cl", "8e", 0.25, 0.3401, 0.25], ["Cl", "8f", 0, 0.1571, 0.7398], ["Cl", "16g", 0.1245, 0.0868, 0.2487], ["Cl", "16g", 0.1241, 0.2455, 0.9927]], "relaxed_in": "r²SCAN+rVV10", "starting_structure": "a calculated one from the Materials Project"}, "ground_state": {"method": "r²SCAN+rVV10", "program": "dft", "energy_above_hull_meV_per_atom": 0}, "notes_on_the_results": {"notes": ["No lower state came from starting with parallel or opposed spins."]}}